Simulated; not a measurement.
{"formula": "SnSb3(PO4)4", "space_group": "Pm", "property": "band gap and magnetic moments under pressure", "method": {"name": "r²SCAN, from cells of slightly less and more volume with the shape and atoms relaxed, at 0 K", "program": "dft", "known_error": "In our tests of r²SCAN on nine mostly stiff crystals without moments, the gap's dE/d ln V was on average 1.0 eV from the measured one and its dE/dP 7 meV per GPa, though a soft crystal's error per GPa can be many times that, and those tests say nothing of a magnet's slopes."}, "notes": ["The slopes leave out spin–orbit coupling, which can change them.", "The remaining notes are on the crystal's structure and ground state.", "r²SCAN can choose the wrong magnetic order, or give one to a crystal that really has none."], "caution": "Some of these results are doubtful; see the notes after them.", "values": {"gap_slope_with_pressure_meV_per_GPa": -42.5, "gap_slope_with_log_volume_eV": 1.09, "least_direct_gap_slope_with_log_volume_eV": 0.6, "log_moment_slope_with_log_volume": null, "hydrostatic_bulk_modulus_GPa": 25.6}, "structure": {"cell": {"a": 5.173, "b": 6.716, "c": 9.555, "beta": 90.83}, "sites": [["Sn", "1a", 0.0788, 0, -0.0376], ["Sb", "1a", 0.265, 0, 0.4538], ["Sb", "1b", 0.5799, 0.5, 0.1389], ["Sb", "1b", 0.7775, 0.5, 0.6346], ["P", "1a", 0.6165, 0, 0.1832], ["P", "1a", 0.7379, 0, 0.6801], ["P", "1b", 0.1343, 0.5, 0.9051], ["P", "1b", 0.2339, 0.5, 0.4069], ["O", "1a", 0.4453, 0, 0.6398], ["O", "1a", -0.0923, 0, 0.1516], ["O", "1a", 0.6044, 0, 0.3445], ["O", "1a", 0.7414, 0, 0.841], ["O", "1b", 0.1259, 0.5, 0.7435], ["O", "1b", 0.2364, 0.5, 0.2444], ["O", "1b", 0.9431, 0.5, 0.4456], ["O", "1b", 0.426, 0.5, 0.946], ["O", "2c", 0.3737, 0.317, 0.4651], ["O", "2c", -0.002, 0.3168, 0.9645], ["O", "2c", 0.8766, 0.1827, 0.6212], ["O", "2c", 0.476, 0.182, 0.1204]], "relaxed_in": "r²SCAN", "starting_structure": "a calculated one from the Materials Project"}, "ground_state": {"method": "r²SCAN", "program": "dft", "energy_above_hull_meV_per_atom": 56, "band_gap_eV": 0.4, "band_gap_with_spin_orbit_eV": 0.41, "magnetic_order": "ferromagnetic", "kind_of_order_is_decided_in_this_method": false}, "notes_on_the_results": {"notes": ["With 2% less and more volume (steps of 0.02 in ln V), and the shape and atoms relaxed, in the same magnetic order, the pressure changes by +0.57 and −0.46 GPa, which is a bulk modulus of 25.6 GPa. Each 1% of volume changes a by 0.59%, b by 0.08% and c by 0.33%, and the angles too.", "The r²SCAN gap changes by −24 meV when squeezed and by +20 meV when stretched, so dE/d ln V is 1.09 eV and dE/dP is −42.5 meV per GPa.", "The least direct gap changes by −11 meV when squeezed and by +13 meV when stretched, so its dE/d ln V is 0.60 eV and its dE/dP is −23.3 meV per GPa.", "The moments are too weak for a slope, at 0.046 μB per atom. From the squeezed cell to the stretched one, the integral of the spin density's size is 0.045, 0.046 and 0.046 μB per atom.", "Its elastic constants didn't settle whether the structure is mechanically stable, and these results are for it with its symmetry kept.", "A slope of under 1 eV in the volume is within the method's error, so even its sign is unsure.", "The remaining notes are on the crystal's structure and ground state.", "The crystal's relaxation moved far from the starting structure.", "The magnetic order is undecided, since a rougher run with opposed spins, which are slight within the atomic spheres, ended near or below parallel spins and wasn't followed up.", "In r²SCAN, a gap as narrow as this crystal's is often half the real one, or less."]}, "run_times": {"this_property": ["r²SCAN relaxation in a fixed cell, 9 runs (24 atoms, 120 k-points, spin-polarised): from 70 s (4 steps) to 3.5 min (6 steps) on 16 vCPUs, summing to 18 min.", "r²SCAN single point with band energies, 3 runs (24 atoms, 120 k-points, spin-polarised): from 35 s (bands at 56 k-points) to 93 s (bands at 81 k-points) on 16 vCPUs, summing to 3.4 min.", "Together these used 5.7 vCPU-hours."]}}